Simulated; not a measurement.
{"title": "On fluorinated wurtzite ZnO(10-10), with 11.9 F per nm², AlCl₃ hands one Cl to one Zn atom, and leaves with one of the surface's halogen atoms", "sort": "barrier of a ligand exchange", "process": "A model of a step in thermal atomic layer etching. Materials and reagents are varied systematically, so this pair needn't be a known or workable etch.", "equation": "F* + AlCl₃ → Cl* + AlFCl₂", "notation": "A star marks what is bound to the surface. Each gas is the one written molecule, though some would condense or form dimers, as those of Al and Ga do strongly.", "surface": "fluorinated wurtzite ZnO(10-10), with 11.9 F per nm². The reacting atom is one of the top Zn atoms, chosen for its bonds to F. It starts with 4 F and 1 O as neighbours, of which no F is terminal. Only paths that hand the ligand to that atom were searched.", "series": [{"series": "On fluorides and fluorinated surfaces, AlCl₃ hands one Cl to a metal atom, and leaves with one of the surface's halogen atoms", "what_changes": "the surface", "here": "fluorinated wurtzite ZnO(10-10), with 11.9 F per nm²"}, {"series": "On fluorinated wurtzite ZnO(10-10), with 11.9 F per nm², a reagent hands one Cl to one Zn atom, and leaves with one of the surface's halogen atoms", "what_changes": "the reagent", "here": "AlCl₃"}, {"series": "On fluorinated wurtzite ZnO(10-10), with 11.9 F per nm², MCl₃ hands one Cl to one Zn atom, and leaves with one of the surface's halogen atoms", "what_changes": "the central atom M", "here": "Al"}, {"series": "On fluorinated wurtzite ZnO(10-10), with 11.9 F per nm², a compound of Al hands one Cl to one Zn atom, and leaves with one of the surface's halogen atoms", "what_changes": "the ligands that stay", "here": "AlCl₃"}, {"series": "On fluorinated wurtzite ZnO(10-10), with 11.9 F per nm², AlL₃ hands one L to one Zn atom, and leaves with one of the surface's halogen atoms", "what_changes": "the ligand L", "here": "Cl"}], "method": {"slab": "The slab was cut from the bulk crystal, with 4 bilayers, of which the lowest 2 are held. Some of the top layer's O were each exchanged for two F, at places that were sought with the learned potential PET-MAD and ranked in r²SCAN+rVV10. That layer is an oxyfluoride, with about a quarter of the F below the surface. Its back has the same ending, which is held too. For this record DFT relaxed all but the 72 held atoms of the slab's 144 (Zn₆₄O₄₈F₃₂), in a periodic cell of 12.23 by 12.23 Å at 116° (1.34 nm²) that is 30 Å high.", "dft": "Plane-wave PAW DFT, with a cutoff of 570 eV (around which the plane waves fade out), the Γ point alone, Gaussian smearing of 0.02 eV and a dipole correction. Each gas is one molecule in a box, at the same cutoff. Structures were converged on r²SCAN+rVV10's own forces, to 0.03 eV/Å unless a doubt says otherwise, by our optimiser, in which a learned potential only chooses the next point. Each energy is then a single point with a search for lower electronic states, magnetic ones included. The values in HSE06-D3(BJ), rev-vdW-DF2, RPBE and ωB97M-V are such single points on r²SCAN+rVV10's structures, and not those methods' own minima or saddles. RPBE has no dispersion term, so can put a state that dispersion binds, as it does a large adsorbed molecule, far too high.", "search": "Paths were searched with the potential PET-MAD (PET-MAD-S 1.6, learned from r²SCAN without spin), with D3(BJ) added. From 48 choices of reacting atoms it relaxed 264 poses with the bonds half made, tried to climb from 51 of them to saddles, and drove the bonds from 20 other starts, and found 29 paths, repeats included. The choices were of these sorts: Al goes to a bridging F of the same Zn atom; Al goes to a bridging F that isn't bonded to that Zn atom. 6 of the lowest paths were then tried in DFT. The record gives one that runs downhill from the gas if there is one, and otherwise the lowest, preferring those without side reactions. Each saddle has a negative curvature in DFT, and was followed down on both sides. A lower path, or another reaction altogether, may exist. Any barrier between the gas and the path's start wasn't searched for in DFT. Where a path's products lie above its saddle, it was ranked mostly by their energy in the potential.", "zero_point_terms": "They are harmonic, from the vibrations of 18 atoms at and around the reacting bonds, with all the others held.", "warnings": "The optimiser's points go through the program's interface for dynamics, which can warn of a trajectory's energy whenever the search jumps to an unrelated structure. A real change of electronic state at a given structure shows against its single point, and is then listed as a doubt."}, "known_errors": ["This sort missed our check against the temperatures at which chlorosilanes begin to exchange Cl for F on fluoride powders, which tests only an order. Over 14 cases, the path's highest point over the free reagent in r²SCAN+rVV10 put 16 of 22 like pairs (73%) in the measured order, where the mark was 75% and chance gives 50%. No other reagent or sort of surface was tested. Si(CH₃)₄, which doesn't react, lay above SiCl₄ on 5 of the 5 fluorides that have both values, where the mark was 5 of 6. No single step's measured barrier was found.", "A search with twice the effort and another seed led DFT to a highest saddle or a product over 0.1 eV lower in 8 of 28 repeated cases (by up to 1.19 eV), and to another sort of outcome in 3. On bare oxides alone, it found a lower one in 4 of 7. A finer k-mesh changed 14 cases' energies by 0.003 eV on average (0.4% of their mean size), and by at most 0.01.", "Molecules and crystals passed our check of the changes between like cases, against measured or tabulated enthalpies, which include the vibrations that these energies lack. r²SCAN+rVV10's mean errors, with their shares of the enthalpies' mean size, were 0.17 eV (5%) for 19 sublimations of halides, 0.10 eV (9%) for 13 gaseous dimers and adducts, 0.31 eV (33%) for 9 gas reactions that each exchange two to four F for Cl (half of it from InF₃ alone) and 0.33 eV (35%) for 4 reactions that form gaseous acetylacetonates. In the first two groups its values mostly lie above the enthalpies. On r²SCAN+rVV10's structures the four shares were 4, 8, 50 and 52% in HSE06-D3(BJ); 11, 10, 39 and 46% in rev-vdW-DF2; 43, 42, 41 and 53% in RPBE; 4, 5, 35 and 24% in ωB97M-V.", "Energies are electronic ones, extrapolated to no smearing, with no zero-point, thermal or entropy terms and no spin–orbit coupling. They hold for this slab and coverage, and the slab's size wasn't varied for this case.", "No deeper bound state was searched for in this case."], "doubts": ["Some of these results are doubtful; see the notes after them."], "reacting_bonds": {"site_and_mechanism": "Al goes to a bridging F that isn't bonded to that Zn atom", "bonds_to_form": ["Cl147–Zn131", "Al145–F141"], "bonds_to_break": ["Al145–Cl147"], "bonds_free_to_break_or_stay": ["F141–Zn130", "F141–Zn136"]}, "outcome": "Two saddles were found on the path. The step's largest rise is from intermediate 1 to the products apart.", "values": [{"quantity": "barrier, with further reactions", "definition": "The energy of saddle 2 less that of intermediate 1. It's the path's largest rise from a minimum to a later saddle. It isn't that of the equation as written, since other bonds have changed too (in intermediate 1, O127–Al145, Zn131–Cl146, Zn136–Cl146, F139–Al145 and F144–Al145 formed, and Al145–Cl146 parted).", "eV": {"r²SCAN+rVV10": 0.56, "HSE06-D3(BJ)": 0.57, "rev-vdW-DF2": 0.54, "RPBE": 0.56, "ωB97M-V": 0.59}, "agreement": "The slab's 4 methods with dispersion span 0.05 eV, or 9% of r²SCAN+rVV10's value.", "zero_point_term_to_add_eV": {"r²SCAN+rVV10": 0.02}}, {"quantity": "saddle's energy from the gas", "definition": "The energy of saddle 1 less that of the reactants apart. It's negative where the saddle lies below the gas's level.", "eV": {"r²SCAN+rVV10": -2.01, "HSE06-D3(BJ)": -1.98, "rev-vdW-DF2": -1.67, "RPBE": -0.67, "ωB97M-V": -1.94}, "agreement": "The slab's 4 methods with dispersion agree on the sign, and span 0.34 eV, or 17% of r²SCAN+rVV10's value. RPBE, without dispersion, has the same sign as r²SCAN+rVV10.", "zero_point_term_to_add_eV": {"r²SCAN+rVV10": 0.05}}, {"quantity": "reverse barrier, with further reactions", "definition": "The energy of saddle 1 less that of intermediate 1. It's the largest such rise on the way back from the path's end. Another of the path's saddles or minima, which is less sure or has reacted further, would give 1.50 eV in rev-vdW-DF2 and 1.34 eV in RPBE. It isn't that of the equation as written, since other bonds have changed too (in intermediate 1, O127–Al145, Zn131–Cl146, Zn136–Cl146, F139–Al145 and F144–Al145 formed, and Al145–Cl146 parted).", "eV": {"r²SCAN+rVV10": 1.56, "HSE06-D3(BJ)": 1.51, "rev-vdW-DF2": 1.42, "RPBE": 1.12, "ωB97M-V": 1.6}, "agreement": "The slab's 4 methods with dispersion span 0.18 eV, or 12% of r²SCAN+rVV10's value.", "zero_point_term_to_add_eV": {"r²SCAN+rVV10": 0.0}}, {"quantity": "largest rise, with further reactions", "definition": "Each method's own largest rise from one state to a later one, between the reactants and the products, among the states that it calculated. In r²SCAN+rVV10 it's from intermediate 1 to the products apart. It isn't that of the equation as written, since other bonds have changed too (in intermediate 1, O127–Al145, Zn131–Cl146, Zn136–Cl146, F139–Al145 and F144–Al145 formed, and Al145–Cl146 parted).", "eV": {"r²SCAN+rVV10": 2.8, "HSE06-D3(BJ)": 2.69, "rev-vdW-DF2": 2.39, "RPBE": 1.38, "ωB97M-V": 2.79}, "agreement": "The slab's 4 methods with dispersion span 0.41 eV, or 15% of r²SCAN+rVV10's value.", "zero_point_term_to_add_eV": {"r²SCAN+rVV10": -0.05}}, {"quantity": "adsorption energy", "definition": "The energy of the adsorbed complex less that of the reactants apart. It's negative where the gas binds. That state is a chemically bound adduct, with Al145–O126 formed. Only places near the reacting sites were searched.", "eV": {"r²SCAN+rVV10": -2.24, "HSE06-D3(BJ)": -2.08, "rev-vdW-DF2": -1.61, "RPBE": -0.04, "ωB97M-V": -2.16}, "agreement": "The slab's 4 methods with dispersion agree on the sign, and span 0.63 eV, or 28% of r²SCAN+rVV10's value. RPBE, without dispersion, has the same sign as r²SCAN+rVV10.", "zero_point_term_to_add_eV": {"r²SCAN+rVV10": 0.06}}, {"quantity": "reaction energy", "definition": "The energy of the products apart less that of the reactants apart. It's negative where the step releases energy. The surface after was relaxed from this path's end, and may not be in its lowest form.", "eV": {"r²SCAN+rVV10": -0.77, "HSE06-D3(BJ)": -0.8, "rev-vdW-DF2": -0.77, "RPBE": -0.63, "ωB97M-V": -0.76}, "agreement": "The slab's 4 methods with dispersion agree on the sign, and span 0.04 eV, or 5% of r²SCAN+rVV10's value. RPBE, without dispersion, has the same sign as r²SCAN+rVV10.", "zero_point_term_to_add_eV": {"r²SCAN+rVV10": 0.0}}, {"quantity": "reaction energy before anything leaves, with further reactions", "definition": "The energy of the path's end less that of the reactants apart. It isn't that of the equation as written, since other bonds have changed too (in the path's end, O127–Al145, Zn136–Cl146, F139–Al145 and F144–Al145 formed, and Al145–Cl146 parted).", "eV": {"r²SCAN+rVV10": -3.54, "HSE06-D3(BJ)": -3.48, "rev-vdW-DF2": -3.16, "RPBE": -2.0, "ωB97M-V": -3.5}, "agreement": "The slab's 4 methods with dispersion agree on the sign, and span 0.38 eV, or 11% of r²SCAN+rVV10's value. RPBE, without dispersion, has the same sign as r²SCAN+rVV10.", "zero_point_term_to_add_eV": {"r²SCAN+rVV10": 0.07}}, {"quantity": "desorption energy of what leaves, with further reactions", "definition": "The energy of the products apart less that of the path's end. It includes the surface's relaxation afterwards, and no barrier to it was searched for. It isn't that of the equation as written, since other bonds have changed too (in the path's end, O127–Al145, Zn136–Cl146, F139–Al145 and F144–Al145 formed, and Al145–Cl146 parted).", "eV": {"r²SCAN+rVV10": 2.77, "HSE06-D3(BJ)": 2.68, "rev-vdW-DF2": 2.39, "RPBE": 1.38, "ωB97M-V": 2.75}, "agreement": "The slab's 4 methods with dispersion agree on the sign, and span 0.38 eV, or 14% of r²SCAN+rVV10's value. RPBE, without dispersion, has the same sign as r²SCAN+rVV10.", "zero_point_term_to_add_eV": {"r²SCAN+rVV10": -0.06}}], "notes": ["Where two minima follow each other on the path, the saddle between them wasn't located. They can differ in conformation or in bonding.", "The potential also found a route to the products apart with no saddle, whose top it puts at -0.7 eV, so the gas may be able to leave without crossing this one.", "No rate is given, since the barrier or the vibrations that were calculated don't support one."], "states": {"about": "All of these are r²SCAN+rVV10's, unless a key names another method. An atom's number is its place in the cell, and a bonded neighbour is any atom within about 1.3 times the sum of the covalent radii, which at a saddle can be a mere contact. Energies count from the surface before the step, with any arriving gas far away. An imaginary wavenumber is from DFT's curvature along a direction that the optimiser's model gave, so its size is a lower limit. A slab's gap and edges are those of the whole thin slab at its k-points, surface states and underside included, so they aren't the material's own. Where a molecule has no bound empty level, its LUMO is a state of its box. The dipole is the whole cell's, and is positive where its positive end is on top. A bond is called parted once it's over a fifth longer than at first, so its atoms can still be bonded neighbours.", "in_order": [{"state": "the surface before the step", "is": "a minimum", "lengths_Å": {"F141–Zn130": 1.94, "F141–Zn136": 1.94}, "bonded_neighbours_Å": {"Zn130": "F138 1.92, F141 1.94, F123 2.08, F106 2.23, O120 2.01", "Zn131": "F139 1.92, F144 1.94, F122 2.08, F107 2.23, O117 2.01", "Zn136": "O128 1.90, O120 2.09, F141 1.94, F139 1.95", "F141": "Zn130 1.94, Zn136 1.94"}, "bader_charges_e": {"Zn130": 1.46, "Zn131": 1.46, "Zn136": 1.41, "F141": -0.74}, "gap_eV": {"r²SCAN+rVV10": 1.79, "HSE06-D3(BJ)": 3.08}, "band_edges_from_the_vacuum_eV": {"r²SCAN+rVV10": {"highest_filled": -7.93, "lowest_empty": -6.14}, "HSE06-D3(BJ)": {"highest_filled": -8.88, "lowest_empty": -5.8}}, "dipole_e_Å": -0.04}, {"state": "the arriving gas", "is": "a molecule of AlCl₃", "lengths_Å": {"Al145–Cl147": 2.07}, "bonded_neighbours_Å": {"Al145": "Cl147 2.07, Cl148 2.07, Cl146 2.07", "Cl147": "Al145 2.07"}, "bader_charges_e": {"Al145": 2.44, "Cl147": -0.81}, "homo_lumo_gap_eV": {"r²SCAN+rVV10": 6.51, "HSE06-D3(BJ)": 7.14}}, {"state": "the adsorbed complex", "is": "a minimum off the path, the lowest that was found with the gas whole, which may lie at another site", "energy_eV": -2.24, "lengths_Å": {"Al145–Cl147": 2.34, "Al145–F143": 1.76, "Al145–O126": 1.77}, "bonded_neighbours_Å": {"O126": "Al145 1.77, Zn109 1.87, Zn113 1.92", "F143": "Al145 1.76, Zn134 1.91", "Al145": "F143 1.76, O126 1.77, Cl146 2.11, Cl147 2.34, Cl148 2.49", "Cl147": "Zn132 2.33, Al145 2.34"}, "bader_charges_e": {"O126": -1.44, "F143": -0.84, "Al145": 2.54, "Cl147": -0.71, "sum over the atoms from the gas": 0.35}, "gap_eV": {"r²SCAN+rVV10": 1.7, "HSE06-D3(BJ)": 2.69}, "dipole_e_Å": -0.21, "other_bonds_since_the_reactants": "F108–Zn134, Zn110–F140, O126–Al145, O128–Zn134, Zn129–Cl148, Zn132–Cl147 and F143–Al145 formed, and F108–Zn132, O126–Zn134, Zn129–F143 and Al145–Cl148 parted"}, {"state": "the path's start", "is": "a minimum", "energy_eV": -2.21, "lengths_Å": {"Cl147–Zn131": 2.31, "Al145–F141": 3.98, "Al145–Cl147": 2.3, "F141–Zn130": 1.91, "F141–Zn136": 1.91}, "other_bonds_since_the_reactants": "F106–Zn133, O128–Zn134, Zn136–Cl146, F139–Al145 and F144–Al145 formed, and F106–Zn130, O120–Zn136, Zn131–F139 and Zn133–F144 parted"}, {"state": "saddle 1", "is": "a saddle", "energy_eV": -2.01, "lengths_Å": {"Cl147–Zn131": 2.23, "Al145–F141": 4.07, "Al145–Cl147": 2.8, "F141–Zn130": 1.93, "F141–Zn136": 1.89}, "angles_deg": {"Al145–Cl147–Zn131": 73, "Cl147–Al145–F141": 134, "Zn130–F141–Al145": 111, "Zn136–F141–Al145": 46}, "imaginary_wavenumber_per_cm": 117, "bonded_neighbours_Å": {"Zn130": "O120 1.87, F138 1.91, F141 1.93, F123 2.10", "Zn131": "O117 1.92, F144 2.07, F122 2.07, F107 2.08, Cl147 2.23", "Zn136": "F141 1.89, F139 2.07, O128 1.89, Cl146 2.25", "F141": "Zn136 1.89, Zn130 1.93", "Al145": "F139 1.74, F144 1.75, Cl148 2.07, Cl146 2.30, Cl147 2.80", "Cl147": "Zn131 2.23, Al145 2.80"}, "bader_charges_e": {"Zn130": 1.43, "Zn131": 1.35, "Zn136": 1.36, "F141": -0.74, "Al145": 2.54, "Cl147": -0.66}, "gap_eV": {"r²SCAN+rVV10": 1.72, "HSE06-D3(BJ)": 3.0}, "dipole_e_Å": -0.01, "other_bonds_since_the_reactants": "F106–Zn133, O128–Zn134, Zn136–Cl146, F139–Al145 and F144–Al145 formed, and F106–Zn130, O120–Zn136, Zn131–F139 and Zn133–F144 parted"}, {"state": "intermediate 1", "is": "a minimum", "energy_eV": -3.58, "lengths_Å": {"Cl147–Zn131": 2.33, "Al145–F141": 4.22, "Al145–Cl147": 4.9, "F141–Zn130": 1.94, "F141–Zn136": 1.89}, "bonded_neighbours_Å": {"Zn130": "F138 1.87, F141 1.94, F123 2.10, O120 1.88", "Zn131": "O117 2.00, F144 2.17, F122 2.19, Cl147 2.33, Cl146 2.42", "Zn136": "F141 1.89, F139 2.13, O128 1.92, Cl146 2.21", "F141": "Zn136 1.89, Zn130 1.94", "Al145": "F139 1.70, F144 1.72, O127 1.80, Cl148 2.07", "Cl147": "Zn133 2.27, Zn131 2.33"}, "bader_charges_e": {"Zn130": 1.43, "Zn131": 1.35, "Zn136": 1.36, "F141": -0.74, "Al145": 2.57, "Cl147": -0.58}, "gap_eV": {"r²SCAN+rVV10": 1.7, "HSE06-D3(BJ)": 2.94}, "dipole_e_Å": -0.01, "other_bonds_since_the_reactants": "F106–Zn133, O127–Al145, Zn131–Cl146, Zn133–Cl147, Zn136–Cl146, F139–Al145 and F144–Al145 formed, and F106–Zn130, O120–Zn136, Zn131–F139, Zn133–F144 and Al145–Cl146 parted"}, {"state": "intermediate 2", "is": "a minimum", "energy_eV": -3.15, "lengths_Å": {"Cl147–Zn131": 2.27, "Al145–F141": 3.52, "Al145–Cl147": 4.56, "F141–Zn130": 1.93, "F141–Zn136": 1.91}, "other_bonds_since_the_reactants": "F106–Zn133, O127–Al145, O128–Zn134, Zn133–Cl147, Zn135–Cl148, Zn136–Cl146, F139–Al145 and F144–Al145 formed, and F106–Zn130, O119–Zn135, O120–Zn136, Zn131–F139 and Zn133–F144 parted"}, {"state": "saddle 2", "is": "a saddle", "energy_eV": -3.01, "lengths_Å": {"Cl147–Zn131": 2.27, "Al145–F141": 2.49, "Al145–Cl147": 4.6, "F141–Zn130": 2.0, "F141–Zn136": 2.0}, "angles_deg": {"Al145–Cl147–Zn131": 44, "Cl147–Al145–F141": 132, "Zn130–F141–Al145": 121, "Zn136–F141–Al145": 79}, "imaginary_wavenumber_per_cm": 110, "bonded_neighbours_Å": {"Zn130": "O120 1.85, F138 1.86, F141 2.00, F123 2.10", "Zn131": "O117 1.97, F144 2.03, F122 2.06, F107 2.14, Cl147 2.27", "Zn136": "O128 1.85, F141 2.00, F139 2.13, Cl146 2.19", "F141": "Zn136 2.00, Zn130 2.00", "Al145": "F139 1.74, F144 1.74, O127 1.89, Cl148 2.23, Cl146 2.47", "Cl147": "Zn131 2.27, Zn133 2.32"}, "bader_charges_e": {"Zn130": 1.43, "Zn131": 1.39, "Zn136": 1.32, "F141": -0.79, "Al145": 2.58, "Cl147": -0.59}, "gap_eV": {"r²SCAN+rVV10": 1.67, "HSE06-D3(BJ)": 2.95}, "dipole_e_Å": 0.32, "other_bonds_since_the_reactants": "O127–Al145, O128–Zn134, Zn133–Cl147, Zn135–Cl148, Zn136–Cl146, F139–Al145 and F144–Al145 formed, and O119–Zn135, O120–Zn136, Zn131–F139 and Zn133–F144 parted"}, {"state": "the path's end", "is": "a minimum", "energy_eV": -3.54, "lengths_Å": {"Cl147–Zn131": 2.29, "Al145–F141": 1.78, "Al145–Cl147": 4.93, "F141–Zn130": 2.06, "F141–Zn136": 3.48}, "bonded_neighbours_Å": {"Zn130": "O120 1.84, F138 1.85, F141 2.06, F123 2.17", "Zn131": "O117 1.97, F144 2.00, F122 2.07, F107 2.15, Cl147 2.29", "Zn136": "O128 1.81, F139 2.09, Cl146 2.09", "F141": "Al145 1.78, Zn130 2.06", "Al145": "F139 1.77, F141 1.78, F144 1.79, O127 1.87, Cl148 2.31", "Cl147": "Zn131 2.29, Zn133 2.31"}, "bader_charges_e": {"Zn130": 1.43, "Zn131": 1.39, "Zn136": 1.25, "F141": -0.86, "Al145": 2.6, "Cl147": -0.59}, "gap_eV": {"r²SCAN+rVV10": 1.69, "HSE06-D3(BJ)": 2.97}, "dipole_e_Å": 0.21, "other_bonds_since_the_reactants": "F106–Zn133, O127–Al145, O128–Zn134, Zn133–Cl147, Zn135–Cl148, Zn136–Cl146, F139–Al145 and F144–Al145 formed, and O119–Zn135, O120–Zn136, Zn131–F139, Zn133–F144 and Al145–Cl146 parted"}, {"state": "the surface after the step", "is": "a minimum", "lengths_Å": {"Cl147–Zn131": 2.29}, "bonded_neighbours_Å": {"Zn130": "F138 1.90, F139 1.94, F123 2.08, F106 2.24, O120 2.00", "Zn131": "F144 1.94, F122 2.08, F107 2.19, O117 2.02, Cl147 2.29", "Zn136": "O128 1.90, O120 2.09, F139 1.93, F144 1.93", "Cl147": "Zn133 2.28, Zn131 2.29"}, "bader_charges_e": {"Zn130": 1.45, "Zn131": 1.39, "Zn136": 1.41, "Cl147": -0.58}, "gap_eV": {"r²SCAN+rVV10": 1.79, "HSE06-D3(BJ)": 3.07}, "band_edges_from_the_vacuum_eV": {"r²SCAN+rVV10": {"highest_filled": -7.9, "lowest_empty": -6.11}, "HSE06-D3(BJ)": {"highest_filled": -8.85, "lowest_empty": -5.78}}, "dipole_e_Å": -0.02, "other_bonds_since_the_reactants": "Zn130–F139, Zn133–Cl147 and Zn136–F144 formed, and Zn131–F139 and Zn133–F144 parted"}, {"state": "the leaving gas", "is": "a molecule of AlCl₂F", "lengths_Å": {"Al145–F141": 1.63}, "bonded_neighbours_Å": {"F141": "Al145 1.63", "Al145": "F141 1.63, Cl148 2.06, Cl146 2.06"}, "bader_charges_e": {"F141": -0.87, "Al145": 2.5}, "homo_lumo_gap_eV": {"r²SCAN+rVV10": 6.72, "HSE06-D3(BJ)": 7.36}}]}, "structures": {"about": "Positions in Å of the reacting groups and the atoms that hold them, with the vacuum along +z. The minima and saddles are r²SCAN+rVV10's. The slab is periodic in its plane, so two bonded atoms may be printed a cell apart.", "the path's start": "F107 11.30 4.87 15.91; O117 12.82 7.40 16.30; O120 9.22 1.40 16.17; F122 14.02 4.51 16.74; F123 10.81 -1.11 16.82; O127 8.05 4.49 17.01; O128 13.23 1.24 17.25; Zn130 9.34 0.18 17.58; Zn131 12.51 5.81 17.33; Zn133 7.49 -2.58 17.19; Zn135 6.45 5.32 17.60; Zn136 12.30 1.53 18.89; F138 8.08 -1.08 18.26; F139 11.42 3.30 18.24; F141 10.65 0.57 18.91; F144 10.77 5.63 18.36; Al145 11.36 4.43 19.58; Cl146 12.63 2.67 20.74; Cl147 13.29 5.66 19.49; Cl148 9.86 4.62 21.02", "saddle 1": "F107 11.31 4.81 15.95; O117 12.82 7.42 16.24; O120 9.24 1.37 16.19; F122 14.01 4.50 16.77; F123 10.80 -1.11 16.83; O127 8.05 4.49 17.00; O128 13.10 1.32 17.25; Zn130 9.30 0.14 17.59; Zn131 12.53 5.84 17.29; Zn133 7.46 -2.66 17.29; Zn135 6.45 5.28 17.61; Zn136 12.06 1.65 18.80; F138 8.05 -1.12 18.31; F139 10.71 3.19 18.47; F141 10.59 0.48 18.99; F144 10.75 5.62 18.32; Al145 11.10 4.47 19.59; Cl146 12.76 3.09 20.38; Cl147 13.30 6.19 19.36; Cl148 9.89 4.92 21.20", "saddle 2": "F107 11.31 5.08 15.83; O117 12.85 7.38 16.25; O120 9.14 1.31 16.04; F122 13.92 4.50 16.91; F123 10.83 -1.04 16.96; O127 8.67 4.16 17.33; O128 13.22 1.20 17.28; Zn130 9.15 0.12 17.46; Zn131 12.47 5.86 17.44; Zn133 7.46 -2.79 17.53; Zn135 7.33 4.94 18.65; Zn136 12.06 1.66 18.64; F138 8.15 -1.15 18.39; F139 11.14 3.06 17.32; F141 10.11 1.29 18.78; F144 10.75 5.37 18.40; Al145 10.09 3.77 18.52; Cl146 11.88 3.25 20.14; Cl147 13.34 6.93 19.26; Cl148 8.66 3.90 20.24", "the path's end": "F107 11.27 4.86 15.89; O117 12.81 7.27 16.25; O120 9.02 1.28 15.97; F122 13.94 4.47 16.97; F123 10.77 -0.91 17.00; O127 8.61 4.16 17.32; O128 13.38 1.24 17.21; Zn130 8.99 0.23 17.48; Zn131 12.41 5.77 17.48; Zn133 7.40 -2.79 17.53; Zn135 7.38 5.03 18.73; Zn136 12.56 1.84 18.71; F138 8.14 -1.14 18.39; F139 11.07 2.64 17.50; F141 9.09 1.86 18.73; F144 10.91 4.89 18.48; Al145 9.86 3.44 18.51; Cl146 11.68 2.50 20.49; Cl147 13.21 6.98 19.25; Cl148 8.76 4.30 20.35"}, "notes_on_the_results": {"doubts": ["Intermediate 2 lies 0.42 eV above intermediate 1. No path up to it was converged, so a higher saddle may lie there.", "By intermediate 1, O127–Al145, Zn131–Cl146, Zn136–Cl146, F139–Al145 and F144–Al145 formed, and Al145–Cl146 parted too. The equation doesn't show that, and the energies include it.", "In the adsorbed complex a ligand has all but passed to another Zn atom, so the adsorption energy includes most of its transfer.", "In intermediate 1 the ligand has already passed, and Al145 has bonded to F139 in place of F141. The path then goes on to the named atom, and any saddle on that stretch may not be needed.", "By saddle 2, O127–Al145, Zn136–Cl146, F139–Al145 and F144–Al145 formed too. The equation doesn't show that, so the barrier may be partly another reaction's."]}, "run_times": ["search for a molecule's low forms with the learned potential OrbMol-v2, 2 runs (4 atoms): 10 to 14 s each on 8 vCPUs (AMD EPYC).", "search for the step's paths with the learned potential PET-MAD and D3(BJ) (148 atoms): 6,478 s on 16 vCPUs (Intel Xeon).", "r²SCAN+rVV10 relaxation, with the learned potential PET-MAD choosing the steps, 10 runs (144 to 148 atoms): 44 to 293 s each on 16 vCPUs (AMD EPYC).", "r²SCAN+rVV10 single point, with a search for lower electronic states, 16 runs (144 to 148 atoms): 71 to 151 s each on 16 vCPUs (AMD EPYC, Intel Xeon).", "r²SCAN+rVV10 relaxation of a molecule in the DFT code, with the learned potential PET-MAD choosing the steps, 3 runs (4 atoms): 24 to 30 s each on 8 vCPUs (Intel Xeon).", "r²SCAN+rVV10 single point of a molecule in the DFT code, with a search for lower electronic states, 5 runs (4 atoms): 20 to 39 s each on 8 vCPUs (AMD EPYC, Intel Xeon).", "r²SCAN+rVV10 search for saddles and their ends in the DFT code, with the learned potential PET-MAD choosing the steps (148 atoms): 1,614 s on 16 vCPUs (AMD EPYC).", "rev-vdW-DF2 single point of a molecule in the DFT code, with a search for lower electronic states, 4 runs (4 atoms): 22 to 28 s each on 8 vCPUs (AMD EPYC, Intel Xeon).", "RPBE single point of a molecule in the DFT code, with a search for lower electronic states, 4 runs (4 atoms): 10 to 16 s each on 8 vCPUs (AMD EPYC, Intel Xeon).", "HSE06-D3(BJ) single point of a molecule in the DFT code, with a search for lower electronic states, 4 runs (4 atoms): 23 to 33 s each on 8 vCPUs (AMD EPYC, Intel Xeon).", "ωB97M-V single point of a molecule in the DFT code, with a search for lower electronic states, 4 runs (4 atoms): 54 to 70 s each on 8 vCPUs (AMD EPYC, Intel Xeon).", "rev-vdW-DF2 single point, with a search for lower electronic states, 3 runs (144 atoms): 48 to 76 s each on 16 vCPUs (AMD EPYC).", "RPBE single point, with a search for lower electronic states, 3 runs (144 atoms): 33 to 54 s each on 16 vCPUs (AMD EPYC).", "HSE06-D3(BJ) single point, with a search for lower electronic states, 2 runs (144 atoms): 15 to 17 s each on one H100.", "ωB97M-V single point, with a search for lower electronic states (144 atoms): 29 s on one H100.", "rev-vdW-DF2 single points on 6 structures in the DFT code, with a search for lower electronic states (148 atoms): 492 s on 16 vCPUs (AMD EPYC).", "RPBE single points on 6 structures in the DFT code, with a search for lower electronic states (148 atoms): 341 s on 16 vCPUs (Intel Xeon).", "HSE06-D3(BJ) single points on 6 structures in the DFT code, with a search for lower electronic states (148 atoms): 83 s on one H200.", "ωB97M-V single points on 6 structures in the DFT code, with a search for lower electronic states (148 atoms): 179 s on one H200.", "r²SCAN+rVV10 force constants by finite differences in the DFT code, 7 runs (144 to 148 atoms): 753 to 2,441 s each on 16 vCPUs (AMD EPYC, Intel Xeon).", "r²SCAN+rVV10 force constants by finite differences in the DFT code, 2 runs (4 atoms): 130 to 134 s each on 8 vCPUs (AMD EPYC, Intel Xeon).", "HSE06-D3(BJ) single point, with a search for lower electronic states (144 atoms): 15 s on one H200.", "ωB97M-V single point, with a search for lower electronic states, 2 runs (144 atoms): 29 to 31 s each on one H200.", "search for low forms with the learned potential PET-MAD and D3(BJ) (144 atoms): 975 s on 16 vCPUs (AMD EPYC).", "r²SCAN+rVV10 relaxation of a molecule in the DFT code, with the learned potential OrbMol-v2 choosing the steps, 2 runs (4 atoms): 14 to 15 s each on 16 vCPUs (AMD EPYC)."]}